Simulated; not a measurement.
{"compound": "Cr(C15H39N4Si3)", "formula": "C15H39CrN4Si3", "g_per_mol": 411.8, "ligands_with_charges_guessed_from_their_bond_lengths": {"C15H39N4Si3": "C[Si](C)(C)[N-]CCN(CC[N-][Si](C)(C)C)CC[N-][Si](C)(C)C, bound by 4 N"}, "crystal": "The start is a measured structure (at 180 K, Sven Schneider and Alexander C. Filippou, 2001, doi:10.1021/ic010361v; COD 4320206). As it's used here, it's in P2_1/c and is made of molecules, with 4 C15H39CrN4Si3 in a primitive cell.", "method": "Plane-wave PAW DFT in VASP 6.6.1, at 520 eV, without spin–orbit coupling. rev-vdW-DF2 relaxed the crystal, with its cell and in its starting symmetry unless a mode at Γ proved clearly unstable, and the free molecule. r²SCAN-D4, r²SCAN+rVV10 and, in all but the dearest crystals, PBE0-D4 are single points on those structures. The compound is taken to stay this crystal and to evaporate whole: melting, other crystal forms, the loss of a ligand and decomposition weren't calculated, so a value doesn't show that it can be sublimed. Each molecule is in a cube that keeps it over 9 Å from its images, with a dipole correction. The crystal's k-mesh is 2×1×1 for its energies, in a primitive cell of 9.0×15.6×16.6 Å, and repeats over at least 10.5 Å for its relaxation. PBE0's exact exchange is cut off at 7 Å in both phases. No larger or smaller molecule was tried in the vapour. Its vibrations weren't calculated, so it has no vapour pressure, and the crystal's stability is untested.", "known_errors": ["In a check against measurements, rev-vdW-DF2 met our marks for enthalpies and temperatures, but missed our mark for changes between like compounds. They're mostly halides, carbonyls, cyclopentadienyls and β-diketonates, with no amide or alkoxide. Some vibrations, single points and gases' shapes were redone after its first scores.", "On 69 measured crystals the enthalpy's mean error was 13% in rev-vdW-DF2, 13% in r²SCAN-D4, 19% in r²SCAN+rVV10 and 11% in PBE0-D4, with biases of +8%, +3%, +17% and +3%. Part of that is the measurements', as two of one compound differ by 13% on average, in the 39 that have several. In rev-vdW-DF2 the change between 92 like pairs was off by 14 kJ/mol (81% of its mean size), with the right sign in 40 of the 53 changes of 10 kJ/mol or more.", "On 29, the kelvins at which a measured pressure is reached were off by 8%, 12%, 8% and 12%, in that order of methods, and the pressures by a mean 1.0, 1.6, 1.0 and 1.7 powers of ten. For the 16 metal-organics, hypothetical packings included, log10 of the calculated pressure over the measured one averaged +1.2, +1.9, +0.1 and +2.4, and 9 M(acac)3's entropies of sublimation were 12 to 20% too high, which r²SCAN+rVV10's high enthalpies offset.", "Hypothetical packings were off by 24% in 25 enthalpies and 15% in 6 temperatures, in rev-vdW-DF2. The worst temperature, ZrBr4's, was off by -44%.", "A second DFT program, our DFT code, repeated 44 early crystals' static energies on the same structures. It differed by a mean 1.5% in r²SCAN+rVV10, but was always lower in rev-vdW-DF2: by 4 to 7% for compounds with carbon, and by up to 18% for halides.", "In small crystals, 680 eV (six tested) or finer grids (five) moved the static energies by 0.6% at most. Another 3 Å on the least vacuum and the mesh's least repeat (eleven) moved them by up to 0.3%, or 2% in SbI3. A larger cell for the vibrations moved six crystals' entropies by up to 1.6%, and their lowest optical modes by up to 7%, but in 39 whose first cell had forces of over 0.04 eV/Å it moved the entropy by up to 6%, and in 17 of those a low mode by 10 to 58%. ", "For a random 30 early molecules of over 35 atoms, a longer search of the gas's shapes, from another seed, gained at most 0.6 kJ/mol (0.3% of the static energy). "], "spin": {"net_unpaired_electrons": "3", "about": "The lowest that was found in r²SCAN, for the molecule in its starting shape. It's held in both phases, with the crystal's molecules parallel.", "others_in_kJ_per_mol_above_it": {"1": 56, "5": 271}}, "sublimation": [{"change": "Cr(C15H39N4Si3), crystal → Cr(C15H39N4Si3), gas", "static_energy_kJ_per_mol": {"rev-vdW-DF2": 118.7, "r²SCAN-D4": 105.1, "r²SCAN+rVV10": 118.8, "PBE0-D4": 100.9, "range": "17.9 kJ/mol, 16% of their mean size"}, "enthalpy_at_298_K_kJ_per_mol_guessed_as_2RT_less": {"rev-vdW-DF2": 113.7, "r²SCAN-D4": 100.1, "r²SCAN+rVV10": 113.8, "PBE0-D4": 95.9, "range": "17.9 kJ/mol, 17% of their mean size"}}], "parts_of_the_first_static_energy_kJ_per_mol": {"parting_the_rigid_molecules_in_rev-vdW-DF2": 130.5, "their_relaxing_in_the_gas_in_rev-vdW-DF2": -11.8, "the_D4_term_of_r²SCAN-D4": 84.2, "the_D4_term_of_PBE0-D4": 130.7}, "in_rev-vdW-DF2": {"mean_bonds_Å": {"measured": {"Cr–N": 1.968}, "relaxed_crystal": {"Cr–N": 1.971}, "gas": {"Cr–N": 1.98}}, "crystal": {"density_g_per_cm3": 1.175, "short_contacts_between_molecules_Å": {"H···H": 2.2, "C···H": 2.89, "Si···H": 3.33}, "space_group": "P2_1/c", "hall_symbol": "-P 2ybc", "cell_Å_and_degrees": [9.003, 15.611, 18.463, 90.0, 116.274, 90.0], "fractional_sites": "Cr 0.5222 0.7257 0.6754; Si 0.4432 0.7560 0.8282; Si 0.1725 0.6688 0.5294; Si 0.6724 0.9020 0.6517; N 0.5446 0.7032 0.7798; N 0.3851 0.6549 0.5892; N 0.6876 0.7910 0.6664; N 0.7064 0.6183 0.7039; C 0.6756 0.6421 0.8277; C 0.4506 0.5684 0.5899; C 0.8311 0.7430 0.6701; C 0.6990 0.5752 0.7730; C 0.6404 0.5689 0.6284; C 0.8629 0.6631 0.7231; C 0.3278 0.6761 0.8610; C 0.2925 0.8352 0.7568; C 0.5953 0.8131 0.9219; C 0.1076 0.7841 0.5237; C 0.0538 0.6025 0.5715; C 0.1125 0.6316 0.4227; C 0.7228 0.9595 0.7498; C 0.8222 0.9383 0.6116; C 0.4555 0.9326 0.5781; H 0.7944 0.6761 0.8631; H 0.6473 0.6075 0.8726; H 0.4078 0.5228 0.6229; H 0.4055 0.5420 0.5279; H 0.8120 0.7241 0.6086; H 0.9454 0.7821 0.6956; H 0.5903 0.5325 0.7490; H 0.8106 0.5355 0.8073; H 0.6899 0.5025 0.6380; H 0.6810 0.6012 0.5871; H 0.9150 0.6832 0.7869; H 0.9544 0.6201 0.7166; H 0.4115 0.6253 0.8985; H 0.2276 0.6451 0.8085; H 0.2730 0.7068 0.8972; H 0.1964 0.8021 0.7043; H 0.3540 0.8817 0.7342; H 0.2296 0.8711 0.7868; H 0.6836 0.7674 0.9653; H 0.5297 0.8451 0.9527; H 0.6673 0.8617 0.9076; H 0.1505 0.8229 0.4869; H 0.1524 0.8149 0.5832; H 0.9708 0.7867 0.4950; H 0.0899 0.5345 0.5760; H 0.9189 0.6065 0.5333; H 0.0801 0.6243 0.6328; H 0.1935 0.6604 0.3988; H 0.9840 0.6511 0.3828; H 0.1190 0.5614 0.4184; H 0.8570 0.9597 0.7895; H 0.6622 0.9270 0.7827; H 0.6804 0.0267 0.7399; H 0.7993 0.9059 0.5544; H 0.9518 0.9254 0.6550; H 0.8101 0.0078 0.5999; H 0.4119 0.8942 0.5225; H 0.4504 0.0007 0.5611; H 0.3670 0.9232 0.6038"}, "gas": {"Cr(C15H39N4Si3)": {"search": "The learned potential OrbMol-v2 relaxed 24 shaken starts, with any groups turned, and no other isomer tried. DFT relaxed the shape that it has in the crystal's start, and the potential's lowest. They ended within 0.3 kJ/mol.", "ligand_atoms_at_bonding_distance": "Cr has 4 N", "dipole_D_in_r²SCAN": 2.48, "structure_Å": "Cr -0.106 -0.081 0.105; Si 1.660 1.998 1.820; Si -1.847 1.493 -2.103; Si 1.803 -2.250 -1.322; N 0.553 0.657 1.696; N -1.696 0.603 -0.611; N 0.414 -1.820 -0.361; N -1.539 -1.182 1.529; C 0.153 -0.057 2.912; C -2.873 0.437 0.247; C -0.521 -2.869 0.059; C -1.310 -0.509 2.813; C -2.855 -0.939 0.924; C -1.069 -2.572 1.460; C 0.978 3.284 3.022; C 1.868 2.809 0.139; C 3.337 1.414 2.456; C -0.233 1.410 -3.059; C -2.289 3.294 -1.755; C -3.210 0.736 -3.166; C 1.263 -2.933 -2.996; C 2.893 -0.742 -1.575; C 2.814 -3.573 -0.433; H 0.804 -0.941 3.080; H 0.254 0.573 3.818; H -2.908 1.232 1.022; H -3.820 0.524 -0.322; H -1.363 -2.953 -0.660; H -0.041 -3.868 0.086; H -1.953 0.385 2.841; H -1.588 -1.156 3.672; H -3.673 -1.030 1.669; H -3.015 -1.709 0.152; H -0.247 -2.682 2.186; H -1.868 -3.291 1.738; H 0.842 2.880 4.038; H 0.001 3.660 2.676; H 1.662 4.144 3.102; H 0.901 3.163 -0.255; H 2.310 2.126 -0.601; H 2.534 3.684 0.229; H 3.244 0.927 3.441; H 4.042 2.255 2.567; H 3.788 0.684 1.765; H 0.047 0.367 -3.278; H 0.599 1.881 -2.514; H -0.345 1.936 -4.022; H -3.231 3.372 -1.188; H -2.416 3.866 -2.689; H -1.501 3.785 -1.162; H -2.980 -0.316 -3.402; H -3.309 1.281 -4.119; H -4.194 0.763 -2.672; H 0.615 -3.817 -2.876; H 2.128 -3.236 -3.607; H 0.695 -2.178 -3.564; H 3.225 -0.324 -0.612; H 2.379 0.054 -2.135; H 3.793 -1.026 -2.147; H 3.703 -3.847 -1.024; H 2.240 -4.497 -0.262; H 3.160 -3.205 0.546"}}}, "run_times": ["r²SCAN single point on a molecule, to choose its spin, in VASP, 3 runs (62 atoms): 234 to 636 s each on 16 vCPUs (AMD EPYC).", "rev-vdW-DF2 relaxation of a crystal and its cell in VASP (248 atoms): 6,847 s on 32 vCPUs (AMD EPYC).", "single points on a crystal, up to r²SCAN+rVV10, in VASP (248 atoms): 2,591 s on 32 vCPUs (Intel Xeon).", "single points on a crystal, up to PBE0, in VASP (248 atoms): 8,374 s on 32 vCPUs (Intel Xeon).", "rev-vdW-DF2 single point on a molecule in its crystal's shape, in VASP (62 atoms): 7,524 s on 16 vCPUs (AMD EPYC).", "a search of a molecule's shapes, with the learned potential OrbMol-v2 (62 atoms): 146 s on 8 vCPUs (AMD EPYC).", "rev-vdW-DF2 relaxation of a molecule in VASP, 2 runs (62 atoms): 1,072 to 3,122 s each on 16 vCPUs (AMD EPYC).", "single points on a molecule, up to r²SCAN+rVV10, in VASP (62 atoms): 9,071 s on 16 vCPUs (Intel Xeon).", "single points on a molecule, up to PBE0, in VASP (62 atoms): 3,864 s on 16 vCPUs (AMD EPYC)."]}